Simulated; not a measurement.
{"formula": "Na2CdNiF6", "space_group": "P2_1/c", "property": "relaxed structure and formation energy", "method": {"name": "r²SCAN+U (U = 2.4 eV on Ni)", "program": "dft", "known_error": "On oxides and halides with a U in our tests, it missed measured formation enthalpies by 0.03 eV per atom and volumes by 1% on average. Its competing phases and elements may have used any of our builds. Put on one zero, their energies agreed within 0.13 meV per atom in nine of ten, but about one magnetic run in fifty ended in another state."}, "notes": ["A learned potential took the relaxation's first steps, and DFT finished it. No distortion of lower symmetry was looked for, except any that an order of spins or orbitals brings, so the crystal may be unstable against one.", "The hull is built from a list of measured and predicted phases of these elements, in the same method. Most of those were relaxed by a learned potential and then loosely by DFT, which in a few left the potential's cell as it was.", "The energies of the metals with a U, and of O₂, F₂ and Cl₂, each have a shift that is fitted to measured formation enthalpies.", "In our tests on fluorides of Cr and Co, the method favoured the metal's higher valence by about 0.2 eV per metal atom, which bears on the energy above the hull.", "A label such as F1 counts that element's sites, in the structure's order.", "The formation energy is relative to bcc Na, hcp Cd, Ni's fitted energy and F₂'s fitted energy.", "Our list of phases has no other structure of this formula, so none was compared.", "In our tests on five chlorides and bromides, the gap in r²SCAN with a U was up to 1.5 eV too narrow. We have tested no fluoride, whose gap may be several eV too narrow.", "r²SCAN+U can choose the wrong magnetic order, or give one to a crystal that really has none."], "structure": {"cell": {"a": 5.486, "b": 5.752, "c": 9.615, "beta": 124.32}, "sites": [["Na", "4e", 0.2694, 0.0641, 0.7494], ["Cd", "2a", 0, 0, 0], ["Ni", "2d", 0.5, 0, 0.5], ["F", "4e", 0.1388, 0.0575, 0.265], ["F", "4e", 0.2662, 0.6821, 0.0628], ["F", "4e", 0.3962, 0.2075, 0.0707]], "relaxed_in": "r²SCAN+U (U = 2.4 eV on Ni)", "before_relaxation": {"source": "a calculated one from the Alexandria database", "space_group": "P2_1/c", "cell": {"a": 5.589, "b": 5.821, "c": 9.792, "beta": 124.34}, "sites": [["Na", "4e", 0.2673, 0.06, 0.7503], ["Cd", "2a", 0, 0, 0], ["Ni", "2d", 0.5, 0, 0.5], ["F", "4e", 0.1419, 0.0564, 0.2654], ["F", "4e", 0.2672, 0.6816, 0.0624], ["F", "4e", 0.3945, 0.2076, 0.0687]]}}, "values": {"formation_energy_eV_per_atom": -2.631, "energy_above_hull_meV_per_atom": 20, "band_gap_eV": 4.17, "gap_is_direct": true, "least_direct_gap_eV": 4.17, "density_g_per_cm3": 4.39, "volume_Å3_per_atom": 12.53, "magnetic_order": "antiferromagnetic", "kind_of_order_is_decided_in_this_method": true, "net_moment_μB_per_formula_unit": 0.0, "dimensions_of_bonding": 3, "is_polar": false, "nearest_neighbours_Å": {"Ni–F": 2.0, "Cd–F": 2.2, "Na–F": 2.27}, "neighbours": {"Na": "8 F at 2.27 to 2.88 Å [1 more F at 3.40 Å]", "Cd": "6 F (2 at 2.20, 2 at 2.22 and 2 at 2.23 Å) [CdF₆ octahedron, angles 86 to 94°]", "Ni": "6 F (2 at 2.00, 2 at 2.01 and 2 at 2.02 Å) [NiF₆ octahedron]", "F1": "1 Ni at 2.02 Å, 1 Cd at 2.23 Å and 2 Na at 2.27 and 2.32 Å", "F2": "1 Ni at 2.00 Å, 1 Cd at 2.20 Å and 3 Na (1 at 2.28, 1 at 2.59 and 1 at 2.86 Å)", "F3": "1 Ni at 2.01 Å, 1 Cd at 2.22 Å and 3 Na (1 at 2.28, 1 at 2.55 and 1 at 2.88 Å)"}, "shortest_distances_of_other_pairs_Å": {"Na–Cd": 3.2, "Na–Ni": 3.2, "Na–Na": 3.83, "Cd–Ni": 3.97}, "lowest_mixture_of_other_formulas": [{"formula": "NaNiF3", "space_group": "Pnma", "share_of_atoms": 0.4, "formation_energy_eV_per_atom": -2.61, "structure_is_from": "the Materials Project"}, {"formula": "CdF2", "space_group": "Fm-3m", "share_of_atoms": 0.3, "formation_energy_eV_per_atom": -2.509, "structure_is_from": "the Materials Project"}, {"formula": "Na6NiF8", "space_group": "Fm-3m", "share_of_atoms": 0.3, "formation_energy_eV_per_atom": -2.846, "structure_is_from": "Alexandria"}], "energy_above_that_mixture_meV_per_atom": 20}, "notes_on_the_results": {"notes": ["The lowest orders that were compared lie within 1 meV per magnetic atom of each other, so in this method the crystal would order only below about 10 K, if at all, unless other pairs of spins couple more strongly.", "Through its 8 F, Na shares faces with 1 Cd and 1 Ni, edges with 4 Na, 2 Cd and 2 Ni, and corners with 6 Na, 1 Cd and 1 Ni. Through its 6 F, Cd shares faces with 2 Na, edges with 4 Na, and corners with 2 Na and 6 Ni. Through its 6 F, Ni shares faces with 2 Na, edges with 4 Na, and corners with 2 Na and 6 Cd.", "Occupations of the d shells' natural orbitals, out of 1 for each spin, with U = 2.4 eV on Ni: Ni, majority 1.00 × 5 and minority 1.00 × 3, 0.10 × 2.", "The band gap is direct, at Γ."]}, "run_times": {"relaxation_and_ground_state": ["The learned potential PET-OMat, first guess at the structure, which DFT may not use (20 atoms): 10 s on 4 vCPUs (AMD EPYC).", "r²SCAN+U single point, 6 runs (20 atoms): from 12 s (48 k-points, spin-polarised, light settings) to 20 s (40 k-points, spin-polarised, light settings) on 4 vCPUs, summing to 93 s.", "r²SCAN+U single point, 9 runs (spin-polarised): from 7 s (20 atoms, 36 k-points, light settings) to 25 s (20 atoms, 150 k-points) on 16 vCPUs, summing to 2.2 min.", "r²SCAN+U relaxation (20 atoms, 36 k-points, spin-polarised, 5 steps): 15 s on 16 vCPUs (Intel Xeon).", "r²SCAN+U single point with band energies, 2 runs (20 atoms, 150 k-points, spin-polarised): 32 s (bands at 9 k-points) and 69 s (bands at 150 k-points) on 16 vCPUs (Intel Xeon).", "Together these used 73 vCPU-minutes."]}}